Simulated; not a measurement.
{"formula": "MgZrCdTl", "space_group": "Pmmm", "property": "relaxed structure and formation energy", "method": {"name": "r²SCAN", "program": "our DFT code", "known_error": "On alloys and other crystals with few anions or none in our tests, it missed measured formation enthalpies by 0.05 eV per atom and volumes by 1.5% on average. Its competing phases and elements may have used any of our builds. Put on one zero, their energies agreed within 0.13 meV per atom in nine of ten, but about one magnetic run in fifty ended in another state."}, "notes": ["A learned potential took the relaxation's first steps, and DFT finished it. No distortion of lower symmetry was looked for, except any that an order of spins or orbitals brings, so the crystal may be unstable against one.", "The values with spin–orbit coupling rest on a further run, with no atom moved. All the others leave it out. In our tests on six compounds, our DFT code and VASP differed by 0.01 eV per atom on average in the coupling's effect on the formation energy.", "The hull is built from a list of measured and predicted phases of these elements, in the same method. Most of those were relaxed by a learned potential and then loosely by DFT, which in a few left the potential's cell as it was.", "In our tests the cohesive energies of 22 transition metals missed by 0.4 eV per atom on average, and a compound carries its elements' errors in proportion.", "Without spin–orbit coupling, which lowers free atoms of Tl, Pb, Bi and Po, the cohesive energy is too high.", "The states at the Fermi level are averaged over about 0.1 eV.", "Our list of phases has no other structure of this formula, so none was compared."], "structure": {"cell": {"a": 4.292, "b": 4.424, "c": 4.535}, "sites": [["Mg", "1a", 0, 0, 0], ["Zr", "1g", 0, 0.5, 0.5], ["Cd", "1f", 0.5, 0.5, 0], ["Tl", "1d", 0.5, 0, 0.5]], "relaxed_in": "r²SCAN", "before_relaxation": {"source": "a calculated one from the Alexandria database", "space_group": "Pmmm", "cell": {"a": 4.298, "b": 4.465, "c": 4.575}, "sites": [["Mg", "1a", 0, 0, 0], ["Zr", "1g", 0, 0.5, 0.5], ["Cd", "1f", 0.5, 0.5, 0], ["Tl", "1d", 0.5, 0, 0.5]]}}, "values": {"formation_energy_eV_per_atom": -0.177, "energy_above_hull_meV_per_atom": 0, "cohesive_energy_eV_per_atom": 2.82, "band_gap_eV": 0.0, "states_at_fermi_level_per_eV_per_atom": 0.38, "unenhanced_sommerfeld_coefficient_mJ_per_K2_per_mol_of_atoms": 0.89, "density_g_per_cm3": 8.34, "volume_Å3_per_atom": 21.53, "magnetic_order": "none", "formation_energy_with_spin_orbit_eV_per_atom": -0.202, "band_gap_with_spin_orbit_eV": 0.0, "states_at_fermi_level_with_spin_orbit_per_eV_per_atom": 0.38, "dimensions_of_bonding": 3, "is_polar": false, "nearest_neighbours_Å": {"Mg–Cd": 3.08, "Zr–Tl": 3.08}, "neighbours": {"Mg": "4 Cd at 3.08 Å, 4 Tl at 3.12 Å and 4 Zr at 3.17 Å [cuboctahedron]", "Zr": "4 Tl at 3.08 Å, 4 Cd at 3.12 Å and 4 Mg at 3.17 Å [cuboctahedron]", "Cd": "4 Mg at 3.08 Å, 4 Zr at 3.12 Å and 4 Tl at 3.17 Å [cuboctahedron]", "Tl": "4 Zr at 3.08 Å, 4 Mg at 3.12 Å and 4 Cd at 3.17 Å [cuboctahedron]"}, "lowest_mixture_of_other_formulas": [{"formula": "Mg2ZrTl", "space_group": "P4/mmm", "share_of_atoms": 0.5, "formation_energy_eV_per_atom": -0.151, "structure_is_from": "Alexandria"}, {"formula": "ZrCd2Tl", "space_group": "P4/mmm", "share_of_atoms": 0.5, "formation_energy_eV_per_atom": -0.151, "structure_is_from": "Alexandria"}], "energy_above_that_mixture_meV_per_atom": -26}, "notes_on_the_results": {"notes": ["The formation energy is relative to hcp Mg, ω-Zr (lower in r²SCAN than its usual form), hcp Cd and hcp Tl.", "The relaxed crystal is itself among the listed phases, one from Alexandria.", "No lower state came from starting with parallel or opposed spins."]}, "run_times": {"relaxation_and_ground_state": ["The learned potential PET-MAD, first guess at the structure, which DFT may not use (4 atoms): 12 s on 4 vCPUs (AMD EPYC).", "Our DFT code, r²SCAN single point, 11 runs: from 3 s (4 atoms, 360 k-points, light settings) to 8 s (8 atoms, 180 k-points, spin-polarised, light settings) on 4 vCPUs (AMD EPYC), summing to 64 s.", "Our DFT code, r²SCAN relaxation (4 atoms, 432 k-points, 5 steps): 9 s on 4 vCPUs (AMD EPYC).", "Our DFT code, r²SCAN relaxation (4 atoms, 2,420 k-points, 5 steps): 15 s on 16 vCPUs (Intel Xeon).", "Our DFT code, r²SCAN single point with band energies (4 atoms, 504 k-points, bands at 426 k-points): 9 s on 4 vCPUs (AMD EPYC).", "Our DFT code, r²SCAN single point with density of states (4 atoms, 2,000 k-points): 16 s on 4 vCPUs (AMD EPYC).", "Our DFT code, r²SCAN+SOC single point with density of states (4 atoms, 2,000 k-points): 28 s on 16 vCPUs (Intel Xeon).", "Together these used 19 vCPU-minutes."]}}